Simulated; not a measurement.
{"formula": "Ga27As26N", "space_group": "P1", "property": "relaxed structure and formation energy", "method": {"name": "r²SCAN", "program": "dft", "known_error": "On compounds other than oxides and halides in our tests, it missed measured formation enthalpies by 0.06 eV per atom and volumes by 1.6% on average. Its competing phases and elements may have used any of our builds. Put on one zero, their energies agreed within 0.13 meV per atom in nine of ten, but about one magnetic run in fifty ended in another state."}, "notes": ["A learned potential took the relaxation's first steps, and DFT finished it. No distortion of lower symmetry was looked for, except any that an order of spins or orbitals brings, so the crystal may be unstable against one.", "The hull is built from a list of measured and predicted phases of these elements, in the same method. Most of those were relaxed by a learned potential and then loosely by DFT, which in a few left the potential's cell as it was.", "A label such as Ga1 counts that element's sites, in the structure's order.", "The formation energy is relative to α-Ga, black As (not its usual form) and N₂ molecules.", "Our list of phases has no other structure of this formula, so none was compared."], "caution": "Some of these results are doubtful; see the notes after them.", "values": {"formation_energy_eV_per_atom": -0.433, "energy_above_hull_meV_per_atom": 28, "cohesive_energy_eV_per_atom": 3.32, "band_gap_eV": 0.67, "density_g_per_cm3": 5.33, "volume_Å3_per_atom": 22.2, "magnetic_order": "none", "dimensions_of_bonding": 3, "is_polar": true, "nearest_neighbours_Å": {"Ga–N": 2.05, "Ga–As": 2.43}, "neighbours": {"Ga1, Ga3, Ga4, Ga5, Ga6, Ga7, Ga8, Ga9, Ga10, Ga11, Ga12, Ga13, Ga14, Ga15, Ga18, Ga19, Ga21, Ga22, Ga23, Ga24, Ga25, Ga26 and Ga27": "4 As at 2.43 to 2.48 Å [GaAs₄ tetrahedron, angles 104 to 113°]", "Ga2, Ga16, Ga17 and Ga20": "1 N at 2.05 to 2.06 Å and 3 As at 2.48 to 2.53 Å [GaNAs₃ tetrahedron, angles 97 to 119°]", "As1, As2, As3, As4, As5, As8, As9, As10, As11, As12, As13, As14, As15, As16, As17, As18, As21, As22, As23, As24, As25 and As26": "4 Ga at 2.43 to 2.50 Å", "As6, As7, As19 and As20": "4 Ga at 2.43 to 2.53 Å", "N": "4 Ga (2 at 2.05 and 2 at 2.06 Å)"}, "shortest_distances_of_other_pairs_Å": {"Ga–Ga": 3.3}, "lowest_mixture_of_other_formulas": [{"formula": "GaAs", "space_group": "F-43m", "share_of_atoms": 0.963, "formation_energy_eV_per_atom": -0.454, "structure_is_from": "the Materials Project"}, {"formula": "GaN", "space_group": "P6_3mc", "share_of_atoms": 0.037, "formation_energy_eV_per_atom": -0.653, "structure_is_from": "the Materials Project"}], "energy_above_that_mixture_meV_per_atom": 28}, "structure": {"cell": {"a": 6.882, "b": 13.181, "c": 14.335, "alpha": 67.9, "beta": 85.42, "gamma": 85.01}, "sites": [["Ga", "1a", 0, 0, 0], ["Ga", "1a", 0.0177, 0.1609, 0.4059], ["Ga", "1a", 0.0405, 0.0774, 0.6989], ["Ga", "1a", 0.1148, 0.2237, 0.1156], ["Ga", "1a", 0.1475, 0.2975, 0.8168], ["Ga", "1a", 0.1812, 0.3713, 0.5194], ["Ga", "1a", 0.2198, 0.4449, 0.2231], ["Ga", "1a", 0.2599, 0.5225, 0.9256], ["Ga", "1a", 0.2938, 0.5942, 0.6295], ["Ga", "1a", 0.3386, 0.6636, 0.334], ["Ga", "1a", 0.3704, 0.7435, 0.0373], ["Ga", "1a", 0.4067, 0.8224, 0.7366], ["Ga", "1a", 0.4372, 0.8952, 0.4421], ["Ga", "1a", 0.482, 0.9686, 0.1477], ["Ga", "1a", 0.5194, 0.041, 0.8449], ["Ga", "1a", 0.573, 0.1292, 0.5289], ["Ga", "1a", 0.605, 0.1901, 0.2831], ["Ga", "1a", 0.6293, 0.2587, 0.9705], ["Ga", "1a", 0.6667, 0.3339, 0.6692], ["Ga", "1a", 0.7044, 0.3786, 0.3759], ["Ga", "1a", 0.7416, 0.4822, 0.0754], ["Ga", "1a", 0.7755, 0.5571, 0.7779], ["Ga", "1a", 0.8087, 0.6281, 0.4793], ["Ga", "1a", 0.8485, 0.6998, 0.1887], ["Ga", "1a", 0.8888, 0.7797, 0.8882], ["Ga", "1a", 0.9213, 0.8525, 0.5898], ["Ga", "1a", 0.9612, 0.9253, 0.2972], ["As", "1a", 0.0252, 0.804, 0.0298], ["As", "1a", 0.0615, 0.8817, 0.7291], ["As", "1a", 0.0897, 0.9627, 0.4333], ["As", "1a", 0.1371, 0.0294, 0.1391], ["As", "1a", 0.1745, 0.1032, 0.8408], ["As", "1a", 0.2103, 0.1797, 0.5378], ["As", "1a", 0.2466, 0.2488, 0.259], ["As", "1a", 0.2868, 0.3262, 0.9562], ["As", "1a", 0.3226, 0.3991, 0.6586], ["As", "1a", 0.368, 0.4664, 0.363], ["As", "1a", 0.3983, 0.5482, 0.066], ["As", "1a", 0.4342, 0.6257, 0.7666], ["As", "1a", 0.4671, 0.6983, 0.4716], ["As", "1a", 0.5096, 0.7718, 0.1768], ["As", "1a", 0.5456, 0.8452, 0.8783], ["As", "1a", 0.5833, 0.927, 0.577], ["As", "1a", 0.6216, 0.9983, 0.2883], ["As", "1a", 0.6572, 0.0671, 0.9875], ["As", "1a", 0.6947, 0.1435, 0.6832], ["As", "1a", 0.7669, 0.2855, 0.1136], ["As", "1a", 0.8032, 0.3612, 0.8104], ["As", "1a", 0.836, 0.4308, 0.5079], ["As", "1a", 0.8742, 0.5021, 0.2193], ["As", "1a", 0.9155, 0.5848, 0.917], ["As", "1a", 0.9494, 0.6567, 0.6188], ["As", "1a", 0.9932, 0.7295, 0.3248], ["N", "1a", 0.7264, 0.2146, 0.3984]], "relaxed_in": "r²SCAN", "before_relaxation": {"source": "a calculated one from the Open Quantum Materials Database", "space_group": "P1", "cell": {"a": 6.977, "b": 13.361, "c": 14.528, "alpha": 67.9, "beta": 85.41, "gamma": 85}, "sites": [["Ga", "1a", 0, 0, 0], ["Ga", "1a", 0.0166, 0.1618, 0.4059], ["Ga", "1a", 0.0406, 0.0779, 0.6983], ["Ga", "1a", 0.1152, 0.2247, 0.1158], ["Ga", "1a", 0.1476, 0.2977, 0.8177], ["Ga", "1a", 0.1806, 0.3725, 0.5198], ["Ga", "1a", 0.2201, 0.4456, 0.2228], ["Ga", "1a", 0.2607, 0.5242, 0.9251], ["Ga", "1a", 0.294, 0.5948, 0.6296], ["Ga", "1a", 0.3405, 0.6639, 0.334], ["Ga", "1a", 0.371, 0.7449, 0.0377], ["Ga", "1a", 0.4068, 0.8243, 0.7361], ["Ga", "1a", 0.4362, 0.8973, 0.4412], ["Ga", "1a", 0.4825, 0.9709, 0.1465], ["Ga", "1a", 0.5198, 0.0426, 0.843], ["Ga", "1a", 0.5712, 0.1302, 0.5287], ["Ga", "1a", 0.604, 0.1905, 0.2836], ["Ga", "1a", 0.6295, 0.2586, 0.9726], ["Ga", "1a", 0.6675, 0.3344, 0.6707], ["Ga", "1a", 0.7043, 0.3788, 0.3765], ["Ga", "1a", 0.742, 0.483, 0.0753], ["Ga", "1a", 0.775, 0.5576, 0.7779], ["Ga", "1a", 0.8073, 0.6289, 0.4787], ["Ga", "1a", 0.848, 0.6997, 0.1892], ["Ga", "1a", 0.8888, 0.7805, 0.8884], ["Ga", "1a", 0.9211, 0.8521, 0.5896], ["Ga", "1a", 0.9621, 0.9254, 0.2971], ["As", "1a", 0.025, 0.8039, 0.0305], ["As", "1a", 0.0608, 0.8821, 0.7289], ["As", "1a", 0.0891, 0.9641, 0.4332], ["As", "1a", 0.1369, 0.0305, 0.1387], ["As", "1a", 0.1741, 0.1035, 0.8407], ["As", "1a", 0.2104, 0.1806, 0.5372], ["As", "1a", 0.2473, 0.2488, 0.2597], ["As", "1a", 0.2875, 0.3275, 0.9565], ["As", "1a", 0.323, 0.3994, 0.6593], ["As", "1a", 0.3689, 0.4669, 0.3631], ["As", "1a", 0.3989, 0.5497, 0.0658], ["As", "1a", 0.4343, 0.6276, 0.766], ["As", "1a", 0.4664, 0.7001, 0.4715], ["As", "1a", 0.5101, 0.7738, 0.177], ["As", "1a", 0.5456, 0.8464, 0.8783], ["As", "1a", 0.5834, 0.9283, 0.5766], ["As", "1a", 0.6225, 0.9997, 0.2873], ["As", "1a", 0.6576, 0.0681, 0.9859], ["As", "1a", 0.695, 0.1447, 0.6819], ["As", "1a", 0.7668, 0.2858, 0.115], ["As", "1a", 0.8031, 0.3613, 0.8122], ["As", "1a", 0.8345, 0.4315, 0.5083], ["As", "1a", 0.8736, 0.5023, 0.2202], ["As", "1a", 0.9157, 0.5856, 0.9167], ["As", "1a", 0.949, 0.6563, 0.6185], ["As", "1a", 0.9949, 0.7296, 0.3248], ["N", "1a", 0.7261, 0.2152, 0.3985]]}}, "notes_on_the_results": {"notes": ["Through its 3 to 4 As and 0 to 1 N, each Ga shares corners with 12 Ga (Ga–As/N–Ga 105 to 117°).", "No moments survive from a start with parallel spins.", "Whether the band gap is direct is left open, since the calculated cell is nearly 27 copies of a smaller one, whose bands it folds together.", "At its size, the gap in r²SCAN is typically 20 to 40% too narrow, by our tests, and can be under half the real one."]}, "run_times": {"relaxation_and_ground_state": ["The learned potential PET-MAD, first guess at the structure, which DFT may not use (54 atoms): 18 s on 4 vCPUs (AMD EPYC).", "r²SCAN single point, 2 runs (54 atoms): 2.8 min (12 k-points, spin-polarised) and 3.4 min (36 k-points) on 4 vCPUs.", "r²SCAN relaxation (54 atoms, 16 k-points, 4 steps): 5 s on one H100 GPU.", "r²SCAN single point with band energies (54 atoms, 24 k-points, bands at 80 k-points): 3.1 min on 16 vCPUs (AMD EPYC).", "r²SCAN single point with band energies (54 atoms, 24 k-points, bands at 7 k-points): 6.0 min on 4 vCPUs (Intel Xeon Platinum 8488C).", "Together these used 1.7 vCPU-hours and 5 s of an H100."]}}